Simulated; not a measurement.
{"formula": "MnGeO3", "space_group": "Pbca", "property": "sound speeds, the Debye temperature, and rough estimates of the thermal conductivity", "method": {"name": "Christoffel's equation for sound, starting from the crystal as relaxed in r²SCAN+D4", "program": "dft", "run_in": "r²SCAN+D4", "by_quantity": ["Debye temperature, longitudinal speed of sound, transverse speed of sound: r²SCAN+D4, from the elastic constants"], "in_general": "The elastic constants, from strained cells in the ground state's own method, give the speeds and the Debye temperature. Cahill's model gives the conductivity of a glass, and Slack's formula a rough one for the crystal, with no scattering calculated and the anharmonicity guessed from Poisson's ratio. In our test on 51 measured crystals, with r²SCAN's elastic constants, Slack's was typically off by a factor of 2.6, either way. The ground state's own program gives the stresses. Our own scripts fit the elastic constants to them, and apply the published formulas."}, "structure": {"cell": {"a": 5.452, "b": 19.258, "c": 9.207}, "sites": [["Mn", "8c", 0.1404, 0.1234, 0.1536], ["Mn", "8c", 0.1506, 0.1224, 0.5155], ["Ge", "8c", 0.0353, 0.7293, 0.6568], ["Ge", "8c", 0.2014, 0.0277, 0.8372], ["O", "8c", 0.0232, 0.6806, 0.1606], ["O", "8c", 0.0444, 0.6903, 0.4884], ["O", "8c", 0.1122, 0.5553, 0.6854], ["O", "8c", 0.1759, 0.5689, 0.9858], ["O", "8c", 0.1823, 0.1934, 0.7228], ["O", "8c", 0.1959, 0.5628, 0.3391]], "relaxed_in": "r²SCAN+D4", "starting_structure": "a calculated one from the Materials Project"}, "values": {"longitudinal_sound_speed_of_a_polycrystal_in_km/s": 5.85, "shear_sound_speed_of_a_polycrystal_in_km/s": 3.04, "Debye_mean_of_the_sound_speeds_in_km/s": 3.4, "highest_sound_speed_in_any_direction_in_km/s": 6.15, "lowest_sound_speed_in_any_direction_in_km/s": 2.68, "acoustic_impedance_of_a_polycrystal_in_MRayl": 28.2, "Debye_temperature_from_the_elastic_constants_in_K": 441, "least_lattice_thermal_conductivity_at_300_K_by_Cahill's_model_in_W/(m_K)": 1.08, "lattice_thermal_conductivity_at_300_K_by_Slack's_formula_in_W/(m_K)": 1.1}, "notes_on_the_results": {"notes": ["Sound, from the elastic constants by the DFT code's r²SCAN+D4: in a polycrystal 5.85 km/s lengthwise and 3.04 in shear, from a bulk modulus of 106 GPa, a shear modulus of 44.7 GPa and a density of 4.83 g/cm³. Its acoustic impedance is 28.2 MRayl.", "The three waves' speeds in km/s are 6.04, 3.12 and 3.10 along a; 6.15, 3.17 and 3.10 along b; 5.24, 3.17 and 3.12 along c. Over all directions they range from 2.68 to 6.15.", "Debye temperature: 441 K, from a mean speed of 3.40 km/s, which is over the single crystal's directions and weights the slowest waves most.", "Cahill's model gives 1.08 W/(m K) at 300 K for the conductivity that its lattice would have as a glass, which is roughly the least that it could have.", "Slack's formula gives 1.1 W/(m K) at 300 K, for 80 atoms in the primitive cell and a Grüneisen parameter of 1.87, which is only guessed from Poisson's ratio, 0.31. No scattering of phonons was calculated.", "A scan of these strained cells with the program dftd4 found no sharp step in D4."]}, "run_times": {"this_calculation": ["r²SCAN+D4 relaxation in a fixed cell for the elastic constants, 7 runs (80 atoms, 24 k-points, spin-polarised): from 4.2 min (2 steps) to 16 min (5 steps) on 16 vCPUs, summing to 68 min.", "dftd4, D4 dispersion coefficients under strain (80 atoms): 3 s on 4 vCPUs (AMD EPYC).", "Together these used 18 vCPU-hours."]}}